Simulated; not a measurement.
{"formula": "Li3DySb2", "space_group": "P-3m1", "property": "optical response and colour of a metal", "method": {"name": "r²SCAN", "program": "our DFT code", "known_error": "In our tests on 21 metals, its reflectance near 633 nm missed the measured one by 4 percentage points in the median, but by 19 to 28 in copper, TiN and AuAl₂, and in an earlier test by 38 in VN."}, "notes": ["The spectrum is that of independent particles, without local fields or spin–orbit coupling. The free electrons' damping isn't calculated, but taken as 0.1 eV. The transitions between bands are smeared by 0.1 eV, and their lifetimes, which would smooth peaks and dips, are left out.", "A reflectance is a flat surface's at normal incidence, and the colour is that of its mirror reflection in daylight. They and ε are means over polarisations. The film is free-standing and has that mean ε, and the sunlight is AM1.5G. The sphere is far smaller than the wavelength, and a value for a range is a mean over photon energy. The dip is the lowest clear local minimum from 390 to 750 nm, and its place is only rough.", "The 4f electrons of Dy are held in the core, so every transition from or to them is missing.", "The remaining notes are on the crystal's structure and ground state.", "Dy is calculated as trivalent, with its 4f electrons held in the core, so their moment and levels are left out. Its PAW file is pslibrary's, regenerated with an added f projector that was set by agreement with VASP.", "The ground state's values with spin–orbit coupling are our DFT code's without it, plus the changes that VASP finds in r²SCAN, since our DFT code can't add it with our PAW files that hold 4f electrons in the core."], "caution": "Some of these results are doubtful; see the notes after them.", "values": {"unscreened_plasma_energy_of_free_electrons_eV": null, "polarisation_of_plasmon_and_onset": "none, as they are those of the mean ε", "lowest_plasmon_eV": null, "interband_onset_eV": 1.14, "reflectance_percent": {"450 nm": 39, "550 nm": 42, "633 nm": 44, "650 nm": 44}, "permittivity_at_633_nm": {"ε1": 13, "ε2": 16}, "dip_in_reflectance": {"wavelength_nm": 470, "reflectance_percent": 37}, "interband_ε2": {"0.5 eV": 0.08, "0.75 eV": 0.01, "1 eV": 0.01, "1.25 eV": 4.7, "1.5 eV": 6.7, "2 eV": 16, "3 eV": 13, "5 eV": 11}, "colour_CIELAB": {"L*": 71, "a*": 2, "b*": 3, "C*": 4}, "sunlight_absorbed_by_an_opaque_piece_percent": 59, "daylight_through_a_10_nm_film_percent": 31, "width_of_hyperbolic_range_eV": 0.0, "absorption_of_a_small_sphere_in_water_um2_per_um3": {"400 to 700 nm": 10, "700 to 1350 nm": 1.5}, "mean_interband_ε2_from_800_to_2500_nm": 2.2}, "structure": {"cell": {"a": 4.527, "c": 7.172}, "sites": [["Li", "1a", 0, 0, 0], ["Li", "2d", "1/3", "2/3", 0.1475], ["Dy", "1b", 0, 0, 0.5], ["Sb", "2d", "1/3", "2/3", 0.7479]], "relaxed_in": "r²SCAN", "starting_structure": "a calculated one from the Materials Project"}, "ground_state": {"method": "r²SCAN", "program": "our DFT code", "energy_above_hull_meV_per_atom": 0, "magnetic_order_without_4f_moments": "none"}, "notes_on_the_results": {"notes": ["In this method it is a semimetal, whose few free carriers depend on how the Fermi level is smeared. Their plasma energy comes out about 0.4 eV (0.3 across c and 0.5 along c), which is too rough to count as a value, and the plasmon gets none either.", "Up to 8 eV, the mean ε₂ of the transitions between bands has local peaks of 16 at 1.9 eV and 14 at 2.9 eV. It first reaches 1 at 1.14 eV.", "At 633 nm, by axis, ε is 13 + 19i across c and 11 + 8.5i along c. Depending on the polarisation, it reflects 48% across c and 35% along c, a contrast of 13 points.", "The absorption of a small sphere of it in water has no strong, clear peak between 0.5 and 5 eV, but rises to 44 μm² per μm³ by 5 eV. The sphere's plasmon needs ε₁ near −3.5 and a small ε₂.", "From 4.54 eV to 5.34 eV, ε₁ is negative for one polarisation and positive for another. But to count as hyperbolic it has to be larger in size than ε₂ in both, and no such range is 0.05 eV wide. Within that stretch it comes nearest at 4.80 eV, where ε is 2.2 + 11i across c and −2.4 + 12i along c.", "The remaining notes are on the crystal's structure and ground state.", "The ground state's bands, in r²SCAN, touch or overlap only slightly, and that functional can close a real gap."]}, "run_times": {"this_property": ["Our DFT code, r²SCAN single point with independent-particle optics (6 atoms, 576 k-points, 42 empty bands): 11 min on 4 vCPUs (AMD EPYC)."]}}